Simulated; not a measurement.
{"formula": "Ca3NbO6", "space_group": "R-3", "property": "electric field gradients and quadrupole couplings", "method": {"name": "r²SCAN", "program": "dft", "known_error": "In our tests on 74 crystals, none a known magnet or with a U, 83 quadrupole couplings lay typically 10% from the measured ones, but small ones can be far off, and in four salts with nearly degenerate d orbitals Fe's Mössbauer splittings were mostly 1.6 to 3 times too large."}, "notes": ["The gradients are for atoms at rest. Vzz is the tensor's principal value of largest size. A coupling is the size of eQVzz/h, for the isotope's tabulated quadrupole moment Q (Stone, IAEA, INDC(NDS)-0833, 2021). A site's number counts its element's sites in the structure's order.", "The gradients are those of the magnetic state, whose order, uneven filling of the orbitals or slight distortion can give a site a gradient or an asymmetry that the structure's symmetry forbids. Where it makes a site's atoms differ, the largest is given. An NQR line leaves out the hyperfine field of that order, which would split it.", "The remaining notes are on the crystal's structure and ground state.", "Without a U, r²SCAN can turn an insulating oxide or halide with moments into a metal.", "r²SCAN can give a metal moments that are too large, or that the real one lacks, and can choose the wrong order."], "caution": "Some of these results are doubtful; see the notes after them.", "values": {"sites": {"Ca": {"Vzz_1e21_V_per_m2": -1.84, "asymmetry": 0.21, "isotope": "43Ca", "quadrupole_coupling_size_MHz": 1.81, "highest_NQR_line_MHz": 0.387}, "Nb1": {"Vzz_1e21_V_per_m2": -3.32, "asymmetry": 0.0, "Vzz_axis": "along c", "isotope": "93Nb", "quadrupole_coupling_size_MHz": 25.7, "highest_NQR_line_MHz": 4.29}, "Nb2": {"Vzz_1e21_V_per_m2": 7.04, "asymmetry": 0.0, "Vzz_axis": "along c", "isotope": "93Nb", "quadrupole_coupling_size_MHz": 54.5, "highest_NQR_line_MHz": 9.08}, "O1": {"Vzz_1e21_V_per_m2": 2.39, "asymmetry": 0.81, "isotope": "17O", "quadrupole_coupling_size_MHz": 1.48, "highest_NQR_line_MHz": 0.404}, "O2": {"Vzz_1e21_V_per_m2": -2.41, "asymmetry": 0.87, "isotope": "17O", "quadrupole_coupling_size_MHz": 1.49, "highest_NQR_line_MHz": 0.402}}}, "structure": {"cell": {"a": 9.479, "c": 11.047}, "sites": [["Ca", "18f", 0.0399, 0.2688, 0.2055], ["Nb", "3a", 0, 0, 0], ["Nb", "3b", 0, 0, 0.5], ["O", "18f", 0.026, 0.1791, 0.8918], ["O", "18f", 0.0282, 0.1907, 0.4038]], "relaxed_in": "r²SCAN", "starting_structure": "a calculated one from the Alexandria database"}, "ground_state": {"method": "r²SCAN", "program": "dft", "energy_above_hull_meV_per_atom": 99, "magnetic_order": "ferromagnetic", "kind_of_order_is_decided_in_this_method": false}, "notes_on_the_results": {"notes": ["By Löwdin's projections, Nb1's d orbitals hold 3.06 electrons, and dxy + dx²−y² − (dxz + dyz)/2 − dz² is −0.01, with z along the axis of Vzz; Nb2's d orbitals hold 3.03 electrons, and dxy + dx²−y² − (dxz + dyz)/2 − dz² is +0.05, with z along the axis of Vzz. These counts move charge from anions to cations, so they compare only between sites with like neighbours, and to about 0.03 electron. A positive imbalance makes Vzz more positive, but uneven p orbitals, which aren't counted, often outweigh it.", "At Ca, O1 and O2, a coarser mesh of k-points may change the gradient by up to a quarter, or by 0.04 × 10²¹ V/m² where it is small.", "Where the asymmetry is near 1, Vzz's sign and axis say little.", "The remaining notes are on the crystal's structure and ground state.", "The magnetic order is undecided, since the lowest states are too close to rank with confidence."]}, "run_times": {"this_property": ["r²SCAN single point with electric field gradients, 2 runs (20 atoms, spin-polarised): 39 s (324 k-points) and 84 s (686 k-points) on 16 vCPUs (AMD EPYC).", "r²SCAN single point (20 atoms, 432 k-points, spin-polarised): 61 s on 16 vCPUs (AMD EPYC).", "Together these used 49 vCPU-minutes."]}}